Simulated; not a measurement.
{"formula": "La3Mg3Ga8", "space_group": "Immm", "property": "electric field gradients and quadrupole couplings", "method": {"name": "r²SCAN", "program": "dft", "known_error": "In our tests on 74 crystals, 83 quadrupole couplings of various elements lay typically 10% from the measured ones, and within 25% four times in five, though small ones can be far off."}, "notes": ["The gradients are for atoms at rest. Vzz is the tensor's principal value of largest size. A coupling is the size of eQVzz/h, for the isotope's tabulated quadrupole moment Q (Stone, IAEA, INDC(NDS)-0833, 2021). A site's number counts its element's sites in the structure's order."], "caution": "Some of these results are doubtful; see the notes after them.", "values": {"sites": {"La1": {"Vzz_1e21_V_per_m2": 2.57, "asymmetry": 0.34, "isotope": "139La", "quadrupole_coupling_size_MHz": 12.8, "highest_NQR_line_MHz": 2.72}, "La2": {"Vzz_1e21_V_per_m2": -5.6, "asymmetry": 0.4, "isotope": "139La", "quadrupole_coupling_size_MHz": 27.9, "highest_NQR_line_MHz": 5.88}, "Mg1": {"Vzz_1e21_V_per_m2": 0.4, "asymmetry": 0.1, "isotope": "25Mg", "quadrupole_coupling_size_MHz": 1.94, "highest_NQR_line_MHz": 0.582}, "Mg2": {"Vzz_1e21_V_per_m2": -0.79, "asymmetry": 0.81, "isotope": "25Mg", "quadrupole_coupling_size_MHz": 3.78, "highest_NQR_line_MHz": 1.03}, "Ga1": {"Vzz_1e21_V_per_m2": 5.08, "asymmetry": 0.78, "Vzz_axis": "along c", "isotope": "69Ga", "quadrupole_coupling_size_MHz": 21.0, "highest_NQR_line_MHz": 11.5}, "Ga2": {"Vzz_1e21_V_per_m2": 2.47, "asymmetry": 0.66, "Vzz_axis": "at 33° to its shortest bond (to Ga)", "isotope": "69Ga", "quadrupole_coupling_size_MHz": 10.2, "highest_NQR_line_MHz": 5.45}}}, "structure": {"cell": {"a": 4.399, "b": 9.79, "c": 13.929}, "sites": [["La", "2a", 0, 0, 0], ["La", "4i", 0, 0, 0.2991], ["Mg", "2d", 0.5, 0, 0.5], ["Mg", "4h", 0, 0.2114, 0.5], ["Ga", "8l", 0, 0.2768, 0.1439], ["Ga", "8l", 0, 0.3667, 0.3371]], "relaxed_in": "r²SCAN", "starting_structure": "a calculated one from the Alexandria database"}, "ground_state": {"method": "r²SCAN", "program": "dft", "energy_above_hull_meV_per_atom": 24, "magnetic_order": "none"}, "notes_on_the_results": {"notes": ["By Löwdin's projections, Ga1's p orbital along the axis of Vzz holds 0.79 electrons, and the two across it 0.84 each on average; Ga2's p orbital along the axis of Vzz holds 0.73 electrons, and the two across it 0.80 each on average. These counts move charge from anions to cations, so they compare only between sites with like neighbours, and to about 0.03 electron. In our tests an imbalance of under 0.2 electron followed the gradient poorly.", "At La1, La2, Mg1 and Mg2, a coarser mesh of k-points may change the gradient by up to a quarter, or by 0.04 × 10²¹ V/m² where it is small.", "Where the asymmetry is near 1, Vzz's sign and axis say little."]}, "run_times": {"this_property": ["r²SCAN single point with electric field gradients, 2 runs (14 atoms): 14 s (288 k-points) and 20 s (675 k-points) on 16 vCPUs (AMD EPYC).", "r²SCAN single point (14 atoms, 288 k-points): 19 s on 16 vCPUs (AMD EPYC).", "Together these used 14 vCPU-minutes."]}}